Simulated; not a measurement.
{"formula": "MgAl2TiO6", "space_group": "R3", "property": "point defect", "of": {"defect": "Ti on Al's site", "site": ["Al", "3a", 0, 0, 0.2132]}, "method": {"name": "HSE06 supercell at one k-point, with the atoms held where r²SCAN left them after a search in PBEsol, and corrected for its size", "program": "VASP 6.6.1, with our DFT code for the band gap and the permittivities, and pydefect 0.10.1 for the correction"}, "notes": ["Charges from +1 to −1 were calculated, in a supercell of 80 atoms whose images lie 9.8 Å apart. There, at one mean-value k-point, away from Γ, VASP relaxed twelve defect structures with PBEsol, and then, with r²SCAN, the best at each charge that the defect held. A relaxation stops, often at its first step in the second functional, once it is predicted to gain under 4 meV more in the first or 8 meV in the second, and that gain is counted. One that runs out of steps may have up to 50 meV left. The size correction (after Kumagai and Oba) uses a static permittivity of 13.8 to 15.0 by axis. Of two sites it is on the one that is lowest at a charge of +1, by 0.22 eV in PBEsol. Its other charges were started only there, and on another site its levels may differ.", "Where Ti has a partly filled d or f shell, its levels are less sure, since its structures and spins come from semilocal functionals, and a hybrid too can misplace such a shell.", "Each charge's spin was chosen at a k-point that splits degenerate levels, and in PBEsol unless another came close there, so a higher one may be the true one. Only the nearest neighbours are listed, so longer bonds may be left out.", "The remaining notes are on the crystal's structure and ground state.", "In a wide-gap oxide of Ti, V, Nb, Ta, Mo or W, the gap in r²SCAN is typically 0 to 15% below the measured edge of absorption, by our tests."], "caution": "Some of these results are doubtful; see the notes after them.", "structure": {"cell": {"a": 4.918, "c": 13.263}, "sites": [["Mg", "3a", 0, 0, 0], ["Al", "3a", 0, 0, 0.2132], ["Al", "3a", 0, 0, 0.7088], ["Ti", "3a", 0, 0, 0.5036], ["O", "9b", 0.03, 0.3474, 0.7814], ["O", "9b", 0.0552, 0.7004, 0.2782]], "relaxed_in": "r²SCAN", "starting_structure": "a calculated one from the Alexandria database"}, "values": {"host_band_gap_eV": 5.24, "stable_charges": [1, 0, -1], "transition_levels": [{"charges": "+1/0", "above_valence_band_eV": 4.15, "below_conduction_band_eV": 1.09}, {"charges": "0/-1", "above_valence_band_eV": 4.32, "below_conduction_band_eV": 0.92}]}, "ground_state": {"method": "r²SCAN", "program": "our DFT code", "energy_above_hull_meV_per_atom": 46, "magnetic_order": "none"}, "notes_on_the_results": {"notes": ["VASP then ran HSE06 on three of the defect's structures and on the perfect cell, with the atoms held. Those are the states that were stable in r²SCAN or might become so, with any other spin that lay lowest in PBEsol but that neither of the two could hold, and the hybrid hasn't tested any other charge. The valence-band top is the perfect cell's highest level, moved by r²SCAN's step from its k-point to the true top, and the gap of 5.2 eV is HSE06's by our DFT code.", "As the Fermi level rises through the gap, the defect's charge goes from +1 to 0, then −1. (+1/0) lies 4.15 eV above the valence-band top and 1.09 eV below the conduction-band bottom. (0/−1) lies 4.32 eV above the valence-band top and 0.92 eV below the conduction-band bottom.", "Counting from the valence-band top, the study from r²SCAN's energies, in the same gap, has (+1/0) at 4.14 eV; (0/−1) at 4.49 eV.", "At a charge of +1, it has 6 O at 1.85 to 2.07 Å, where Al had 6 O at 1.84 to 2.01 Å. At a charge of 0, with one unpaired electron and 66% of the atoms' spin on one Ti, it has 6 O at 1.91 to 2.08 Å, where Al had 6 O at 1.84 to 2.01 Å. At a charge of −1, with two unpaired electrons and 93% of the atoms' spin on three Ti, it has 6 O at 1.91 to 2.10 Å, where Al had 6 O at 1.84 to 2.01 Å.", "The charge 0 is stable by only 0.08 eV, which is within this method's error, so it may not be stable at all. In the study in r²SCAN, the last electron at a charge of −1 is bound hardly more deeply, if at all, than one that traps itself in the perfect crystal, which gains 0.86 eV with its self-interaction avoided. So it may belong or pass to the host, and that charge may not be stable. In such a compound of Ti, HSE06's gap may be too wide as well as too narrow, and the levels' depths err with it."], "on_the_method": {"known_error": "This sort of defect wasn't checked systematically, but donors' levels deeper than 0.1 eV were 0.3 eV from measured ones on average, and anion vacancies' 0.5 eV."}}, "run_times": {"this_property": ["Our DFT code, r²SCAN single point (10 atoms, 100 k-points): 6 s on 4 vCPUs (Intel Xeon).", "Our DFT code, HSE06 single point with band energies (10 atoms, 4×4×4 k-mesh, bands at 2 k-points): 18 s on 16 vCPUs (Intel Xeon).", "Our DFT code, r²SCAN single point with band energies (10 atoms, 6×6×6 k-mesh, bands at 4 k-points): 11 s on 4 vCPUs (Intel Xeon).", "Our DFT code, r²SCAN DFPT Γ-point phonons, permittivity and Born charges with their ground state (10 atoms, 100 k-points, further k-points of its own for the field's response): 15 s on 16 vCPUs (Intel Xeon).", "pydefect, finite-size charge corrections, 14 runs: 2 to 3 s each on 4 vCPUs (AMD EPYC), summing to 29 s.", "Its runs, timed or not, include those on the perfect crystal, and the semilocal search for the defect's structures."]}}